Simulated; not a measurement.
{"formula": "CuInHfTe3", "space_group": "Pnma", "property": "electric field gradients and quadrupole couplings", "method": {"name": "r²SCAN+rVV10", "program": "dft", "known_error": "In our tests on 74 crystals, 83 quadrupole couplings of various elements lay typically 10% from the measured ones, and within 25% four times in five, though small ones can be far off."}, "notes": ["The gradients are for atoms at rest. Vzz is the tensor's principal value of largest size. A coupling is the size of eQVzz/h, for the isotope's tabulated quadrupole moment Q (Stone, IAEA, INDC(NDS)-0833, 2021). A site's number counts its element's sites in the structure's order.", "Spin–orbit coupling is left out, which can move the gradients at and beside In, Hf and Te. In our tests it moved some heavy elements' by next to nothing, and Bi's in Bi₂Se₃ by over half.", "The remaining notes are on the crystal's structure and ground state.", "The ground state's band edges weren't searched for again with spin–orbit coupling, so its gap with that may be too wide. The ground state's two gaps alone don't show whether spin–orbit coupling has inverted the bands.", "r²SCAN+rVV10 puts Cu's and Ag's filled d levels too high, so such a compound's gap is typically 0.6 to 1.1 eV too narrow, and can close."], "structure": {"cell": {"a": 15.129, "b": 4.064, "c": 10.877}, "sites": [["Cu", "4c", 0.0101, 0.25, 0.0923], ["In", "4c", 0.2645, 0.25, 0.5344], ["Hf", "4c", 0.4842, 0.25, 0.8185], ["Te", "4c", 0.0995, 0.25, 0.8817], ["Te", "4c", 0.1416, 0.25, 0.2501], ["Te", "4c", 0.4048, 0.25, 0.0659]], "relaxed_in": "r²SCAN+rVV10", "starting_structure": "a calculated one from the Open Quantum Materials Database"}, "values": {"sites": {"Cu": {"Vzz_1e21_V_per_m2": 2.24, "asymmetry": 0.07, "Vzz_axis": "at 14° to its shortest bond (to Te)", "isotope": "63Cu", "quadrupole_coupling_size_MHz": 11.9, "highest_NQR_line_MHz": 5.97}, "In": {"Vzz_1e21_V_per_m2": 3.7, "asymmetry": 0.32, "isotope": "115In", "quadrupole_coupling_size_MHz": 69.0, "highest_NQR_line_MHz": 11.4}, "Hf": {"Vzz_1e21_V_per_m2": -9.28, "asymmetry": 0.19, "isotope": "177Hf", "quadrupole_coupling_size_MHz": 756, "highest_NQR_line_MHz": 161}, "Te1": {"Vzz_1e21_V_per_m2": -9.74, "asymmetry": 0.38}, "Te2": {"Vzz_1e21_V_per_m2": 12.8, "asymmetry": 0.01}, "Te3": {"Vzz_1e21_V_per_m2": -7.69, "asymmetry": 0.57}}}, "ground_state": {"method": "r²SCAN+rVV10", "program": "dft", "energy_above_hull_meV_per_atom": 74, "magnetic_order": "none"}, "notes_on_the_results": {"notes": ["Among the atoms of Cu, Vzz lies along 2 different directions.", "By Löwdin's projections, Cu's d orbitals hold 9.80 electrons, and dxy + dx²−y² − (dxz + dyz)/2 − dz² is +0.03, with z along the axis of Vzz. These counts move charge from anions to cations, so they compare only between sites with like neighbours, and to about 0.03 electron. A positive imbalance makes Vzz more positive, but uneven p orbitals, which aren't counted, often outweigh it."]}, "run_times": {"this_property": ["r²SCAN+rVV10 single point with electric field gradients, 2 runs (24 atoms): 37 s (144 k-points) and 2.5 min (264 k-points) on 16 vCPUs (Intel Xeon).", "r²SCAN+rVV10 single point (24 atoms, 144 k-points): 1.9 min on 16 vCPUs (Intel Xeon).", "Together these used 80 vCPU-minutes."]}}